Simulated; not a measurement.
{"formula": "Mg2Sn", "space_group": "Fm-3m", "property": "point defect", "of": {"defect": "interstitial H"}, "method": {"name": "r²SCAN supercell at one k-point, searched from several starting structures in PBEsol, corrected for its size, and set against HSE06's band edges", "program": "VASP 6.6.1, with our DFT code for the band edges and the permittivity, and pydefect 0.10.1 for the correction", "known_error": "Hydrogen's levels were 0.07 eV from measured ones on average in eight semiconductors; formation energies were 0.5 eV off for Schottky and Frenkel pairs, nearly all in halides, and a like calculation of neutral oxygen vacancies was 0.8 eV off."}, "notes": ["Charges from +1 to −1 were calculated, in a supercell of 48 atoms whose images lie 11.7 Å apart. There, at one mean-value k-point, away from Γ, VASP relaxed nine defect structures with PBEsol, and then, with r²SCAN, the best at each charge that the defect held. A relaxation stops, often at its first step in the second functional, once it is predicted to gain under 4 meV more in the first or 8 meV in the second, and that gain is counted. One that runs out of steps may have up to 50 meV left. The size correction (after Kumagai and Oba) uses a static permittivity of 22.", "Aligned by the mean electrostatic potential, HSE06's valence-band top lies 0.12 eV below r²SCAN's, and its conduction-band bottom 0.10 eV below r²SCAN's, whose gap is 0.17 eV with the supercell's settings. Unless it is said below, a deep level stays put while those edges move, so its depth changes by that edge's shift.", "H₂ is taken as no richer than at 1000 K and 1 bar, and all else is at 0 K.", "The values leave out spin–orbit coupling.", "The remaining notes are on the crystal's structure and ground state.", "With spin–orbit coupling a gap in r²SCAN is usually too narrow, so it needn't be nearer the real one than the gap without."], "caution": "Some of these results are doubtful; see the notes after them.", "structure": {"cell": {"a": 6.76}, "sites": [["Mg", "8c", 0.25, 0.25, 0.25], ["Sn", "4a", 0, 0, 0]], "relaxed_in": "r²SCAN", "starting_structure": "a measured one from the Crystallography Open Database"}, "values": {"host_band_gap_eV": 0.2, "stable_charges": [1, -1], "further_charges_may_be_stable": true, "transition_levels": [{"charges": "+1/-1", "above_valence_band_eV": 0.12, "below_conduction_band_eV": 0.08}], "formation_energy_with_fermi_level_at_valence_band_top_eV": {"+1": 1.69, "-1": 1.92}, "formation_energy_with_fermi_level_in_mid_gap_eV": 1.79, "growth_for_these_energies": {"favours_the_defect": "most", "chemical_potentials_from_elements_at_0_K_eV": {"H": -0.71}, "in_equilibrium_with": ["H₂ gas at 1000 K and 1 bar"]}}, "ground_state": {"method": "r²SCAN", "program": "our DFT code", "energy_above_hull_meV_per_atom": 0, "magnetic_order": "none"}, "notes_on_the_results": {"notes": ["The level (+1/−1) takes more than one electron at once, but there the charge 0 lies 0.08 eV higher by a hydrogen-like estimate, so near that a negative U isn't shown.", "At a charge of +1, it has 1 Sn at 1.87 Å and 2 Mg at 2.00 Å. At a charge of −1, it has 2 Mg at 1.97 to 2.00 Å.", "The level (+1/−1) lies so near the conduction-band bottom that the charge −1 may not be stable. Only the nearest neighbours are listed, so longer bonds may be left out.", "The remaining notes are on the crystal's structure and ground state.", "In r²SCAN, a gap as narrow as this crystal's is often half the real one, or less."]}, "run_times": {"this_property": ["Our DFT code, r²SCAN single point (3 atoms, 5×5×5 k-mesh): 3 s on 4 vCPUs (Intel Xeon 6975P-C).", "Our DFT code, HSE06 single point with band energies (3 atoms, 6×6×6 k-mesh, bands at 2 k-points): 15 s on 16 vCPUs (Intel Xeon).", "Our DFT code, r²SCAN single point with band energies (3 atoms, 6×6×6 k-mesh, bands at 4 k-points): 3 s on 4 vCPUs (AMD EPYC).", "Our DFT code, r²SCAN DFPT Γ-point phonons, permittivity and Born charges with their ground state (3 atoms, 6×6×6 k-mesh, 9×9×9 k-mesh for the density and further k-points of its own for the field's response): 38 s on 4 vCPUs (AMD EPYC).", "pydefect, finite-size charge corrections, 9 runs: 2 to 3 s each on 4 vCPUs, summing to 24 s.", "Its runs, timed or not, include those on the perfect crystal, and any on an element, but not those behind its hull of competing phases."]}}